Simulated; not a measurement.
{"title": "SiH₂Cl* → SiHCl* + H*, at the two atoms of one dimer (Si–SiH₂Cl and Si–Cl) on Si(001)-2×1, with one C atom in the nearest like top site that isn't bonded to the site", "sort": "decomposition of an adsorbed fragment", "process": "epitaxy on Si from the vapour, or its doping, pretreatment or contamination", "equation": "SiH₂Cl* → SiHCl* + H*", "surface": "Si(001)-2×1, with one C atom in the nearest like top site that isn't bonded to the site: rows of dimers, eight to a cell. It is clean but for the reacting site. The site is the two atoms of one dimer (Si and Si), of which the first bears SiH₂Cl and the second Cl. In the equation, * marks a group on the surface.", "series": [{"series": "decomposition of an adsorbed fragment, as a guest atom changes (reaction: SiH₂Cl* → SiHCl* + H*; crystal: Si; face: (001)-2×1; cover of the other sites: none; other atom's group: Cl; at the two atoms of one dimer (Si–SiH₂Cl and Si–Cl))", "what_changes": "a guest atom", "here": "with one C atom in the nearest like top site that isn't bonded to the site"}, {"series": "decomposition of an adsorbed fragment, as the reaction changes (crystal: Si; face: (001)-2×1; cover of the other sites: none; other atom's group: Cl; a guest atom: with one C atom in the nearest like top site that isn't bonded to the site; at the two atoms of one dimer (Si–SiH₂Cl and Si–Cl))", "what_changes": "the reaction", "here": "SiH₂Cl* → SiHCl* + H*"}], "method": {"slab": "The slab has 7 atomic layers, and was built at the bulk's r²SCAN+rVV10 lattice constants. Its lowest two layers are held, as is the underside's ending of H. The top's reconstruction and cover were chosen, and weren't tested against others. For this record DFT relaxed all but the 64 held atoms of the slab's 149 (Si₁₁₂CH₃₄Cl₂), in a periodic cell of 15.37 by 15.37 Å at 90° (2.36 nm²) that is 25 Å high.", "dft": "Plane-wave PAW DFT in our DFT code, with a cutoff of 510 eV (around which the plane waves fade out), the single k-point (0.25, 0.25), Gaussian smearing of 0.02 eV and a dipole correction. Structures were converged on r²SCAN+rVV10's own forces, to 0.03 eV/Å unless a doubt says otherwise, by our optimiser, in which a learned potential only chooses the next point. Each energy is then a single point with a search for lower electronic states, magnetic ones included. The values in HSE06-D3(BJ), rev-vdW-DF2 and RPBE are such single points on r²SCAN+rVV10's structures, and not those methods' own minima or saddles. RPBE has no dispersion term, so can put a state that dispersion binds, as it does a large adsorbed molecule, far too high.", "search": "Paths were searched with the potential PET-MAD (PET-MAD-S 1.6, learned from r²SCAN without spin), with D3(BJ) added. From 13 choices of reacting atoms it relaxed 98 poses with the bonds half made, tried to climb from 16 of them to saddles, and drove the bonds from 10 other starts, and found 5 paths, repeats included. The choices were of these sorts: the group's H moves to a surface C atom that is two bonds from its site, and its Si atom bonds to a surface Si atom that is bonded to its site; the group's H moves to a surface C atom that is two bonds from its site, and its Si atom bonds to a surface Si atom that is two bonds from its site; the group's H moves to a surface C atom that is two bonds from its site, and its Si atom bonds to a surface Si atom that is three or more bonds from its site; the group's H moves to a surface Si atom that is two bonds from its site, and its Si atom bonds to a surface Si atom that is bonded to its site; the group's H moves to a surface Si atom that is two bonds from its site, and its Si atom bonds to a surface C atom that is two bonds from its site; the group's H moves to a surface Si atom that is two bonds from its site, and its Si atom bonds to a surface Si atom that is three or more bonds from its site; the group's H moves to a surface Si atom that is three or more bonds from its site, and its Si atom bonds to a surface Si atom that is bonded to its site; the group's H moves to a surface Si atom that is three or more bonds from its site, and its Si atom bonds to a surface C atom that is two bonds from its site; and 2 more. 3 of the lowest paths were then tried in DFT. The record gives one that runs downhill from the gas if there is one, and otherwise the lowest, preferring those without side reactions. Each saddle has a negative curvature in DFT, and was followed down on both sides. A lower path, or another reaction altogether, may exist.", "zero_point_terms": "They are harmonic, from the vibrations of 11 atoms at and around the reacting bonds, with all the others held. Each is for r²SCAN+rVV10's own states, and needn't suit a method whose value is between others.", "warnings": "The optimiser's points go through the program's interface for dynamics, which can warn of a trajectory's energy whenever the search jumps to an unrelated structure. A real change of electronic state at a given structure shows against its single point, and is then listed as a doubt."}, "known_errors": ["This sort of step missed our check against measurements. Against a barrier that we estimated from the measured lifetime of SiH₃ on Si(001) and an assumed prefactor, with zero-point terms added and the lowest of our mechanisms, r²SCAN+rVV10 was 0.34 eV too low (36% of its size). On the same structures the error was 0.34 eV (37%) in HSE06-D3(BJ), 0.53 eV (56%) in rev-vdW-DF2, 0.40 eV (43%) in RPBE.", "In 94 random steps of this kind, a second search with two to four times the tries found a path more than 0.1 eV lower, or one with no barrier, in 6, where barriers averaged 1.0 eV. Six slower ones hadn't ended, and neither search can find a mechanism that wasn't among its routes.", "On our structures, mostly of non-metals, VASP's single points repeated 133 of r²SCAN+rVV10's barriers to 0.008 eV on average (1% of their mean size), and 159 reaction energies to 0.012 eV (1%). A finer k-mesh moved such values by under 0.01 eV on average (under 1%), and by 0.17 eV at most.", "Energies are electronic ones, extrapolated to no smearing, with no zero-point, thermal or entropy terms and no spin–orbit coupling. They hold for this slab and coverage, and the slab's size wasn't varied for this case."], "doubts": ["Some of these results are doubtful; see the notes after them."], "reacting_bonds": {"site_and_mechanism": "the group's H moves to a surface Si atom that is three or more bonds from its site, and its Si atom bonds to a surface C atom that is two bonds from its site", "bonds_to_form": ["H148–Si8", "Si146–C7"], "bonds_to_break": ["Si146–H148"]}, "outcome": "One saddle was found on the path.", "values": [{"quantity": "barrier", "definition": "The energy of the saddle less that of the surface before the step. The path itself starts 0.04 eV above the latter, and no barrier between those two was calculated.", "eV": {"r²SCAN+rVV10": 1.53, "HSE06-D3(BJ)": 1.66, "rev-vdW-DF2": 1.45, "RPBE": 1.58}, "agreement": "The slab's 3 methods with dispersion span 0.21 eV, or 14% of r²SCAN+rVV10's value.", "zero_point_term_to_add_eV": {"r²SCAN+rVV10": -0.08}}, {"quantity": "reverse barrier", "definition": "The energy of the saddle less that of the path's end.", "eV": {"r²SCAN+rVV10": 1.93, "HSE06-D3(BJ)": 2.11, "rev-vdW-DF2": 1.77, "RPBE": 1.73}, "agreement": "The slab's 3 methods with dispersion span 0.34 eV, or 18% of r²SCAN+rVV10's value.", "zero_point_term_to_add_eV": {"r²SCAN+rVV10": -0.09}}, {"quantity": "reaction energy", "definition": "The energy of the path's end less that of the surface before the step. It's negative where the step releases energy. The product is the minimum in which this path ends, and may not be the lowest.", "eV": {"r²SCAN+rVV10": -0.4, "HSE06-D3(BJ)": -0.45, "rev-vdW-DF2": -0.32, "RPBE": -0.14}, "agreement": "The slab's 3 methods with dispersion agree on the sign, and span 0.13 eV, or 32% of r²SCAN+rVV10's value. RPBE, without dispersion, has the same sign as r²SCAN+rVV10.", "zero_point_term_to_add_eV": {"r²SCAN+rVV10": 0.01}}, {"quantity": "reaction energy to the lowest product found", "definition": "The same equation's energy, to the lowest product of a separate search over sites and conformers, which was built by rule and relaxed by DFT. No path to that product was calculated. This case's series take this value. Its route or site, before it relaxed: the group's Si atom bridges to a Si atom of the next dimer along the row, and what it loses takes that dimer's other atom. In it Si15 is bonded to Si27, Si16, Si146 and Si31; Si16 is bonded to H148, Si28, Si32 and Si15; Si146 is bonded to H149, Cl147, Si15 and Si11; H148 is bonded to Si16.", "eV": {"r²SCAN+rVV10": -0.8, "HSE06-D3(BJ)": -0.69, "rev-vdW-DF2": -0.65, "RPBE": -0.68}, "agreement": "The slab's 3 methods with dispersion agree on the sign, and span 0.15 eV, or 19% of r²SCAN+rVV10's value. RPBE, without dispersion, has the same sign as r²SCAN+rVV10."}], "rate_constants": {"about": "log₁₀ of rates in s⁻¹ over one saddle at one site, by harmonic transition-state theory. Each takes its method's energies, and r²SCAN+rVV10's quantum vibrations of the atoms that the zero-point terms cover, with those under 50 cm⁻¹ raised to that. The spread is that of the methods with dispersion. It isn't the whole error, since tunnelling, other paths, anharmonic motion and the other atoms' entropy are left out. None is given where a barrier is too low for the theory, or from a molecule that the method binds by under 3kT. They haven't been checked against measurements, and aren't rates of growth or etching.", "tables": [{"of": "From the surface before the step over the saddle.", "rates": [{"celsius": 400, "log10_per_second": {"r²SCAN+rVV10": 1.6, "HSE06-D3(BJ)": 0.7, "rev-vdW-DF2": 2.3, "RPBE": 1.2}, "spread_in_decades": 1.6}, {"celsius": 600, "log10_per_second": {"r²SCAN+rVV10": 4.2, "HSE06-D3(BJ)": 3.4, "rev-vdW-DF2": 4.7, "RPBE": 3.9}, "spread_in_decades": 1.3}, {"celsius": 800, "log10_per_second": {"r²SCAN+rVV10": 5.8, "HSE06-D3(BJ)": 5.2, "rev-vdW-DF2": 6.2, "RPBE": 5.5}, "spread_in_decades": 1.0}, {"celsius": 1000, "log10_per_second": {"r²SCAN+rVV10": 6.9, "HSE06-D3(BJ)": 6.4, "rev-vdW-DF2": 7.2, "RPBE": 6.7}, "spread_in_decades": 0.8}]}, {"of": "Backwards from the path's end over the saddle.", "rates": [{"celsius": 400, "log10_per_second": {"r²SCAN+rVV10": -0.3, "HSE06-D3(BJ)": -1.6, "rev-vdW-DF2": 0.9, "RPBE": 1.3}, "spread_in_decades": 2.5}, {"celsius": 600, "log10_per_second": {"r²SCAN+rVV10": 3.0, "HSE06-D3(BJ)": 2.0, "rev-vdW-DF2": 3.9, "RPBE": 4.2}, "spread_in_decades": 1.9}, {"celsius": 800, "log10_per_second": {"r²SCAN+rVV10": 5.0, "HSE06-D3(BJ)": 4.2, "rev-vdW-DF2": 5.8, "RPBE": 6.0}, "spread_in_decades": 1.6}, {"celsius": 1000, "log10_per_second": {"r²SCAN+rVV10": 6.4, "HSE06-D3(BJ)": 5.7, "rev-vdW-DF2": 7.1, "RPBE": 7.2}, "spread_in_decades": 1.4}]}]}, "notes": ["The search met a form of the surface 0.15 eV below the one that it began from, and energies count from the lower. A state that doesn't share that form may be too high by about as much.", "HSE06-D3(BJ)'s values are less sure, since the program warned of the surface before the step, the saddle and the path's end (dispersion reference change, gap may close)."], "states": {"about": "All of these are r²SCAN+rVV10's, unless a key names another method. An atom's number is its place in the cell, and a bonded neighbour is any atom within about 1.3 times the sum of the covalent radii, which at a saddle can be a mere contact. Energies count from the surface before the step, with any arriving gas far away. An imaginary wavenumber is from DFT's curvature along a direction that the optimiser's model gave, so its size is a lower limit. Stiff vibrations are the harmonic ones above 1300 cm⁻¹, of the atoms around the reacting bonds alone. Bader's charges are left out where their basins were doubtful, and on a slab with covalent bonds between like atoms, where their signs can mislead. Löwdin's are on another scale, and are too positive by the electrons that their orbitals miss, as their mean shows. Atoms' moments are Hirshfeld's. A slab's gap and edges are those of the whole thin slab at its k-points, surface states and underside included, so they aren't the material's own. Those points omit Γ, so they can overstate even the slab's gap, and serve only to compare states. The dipole is the whole cell's, and is positive where its positive end is on top.", "in_order": [{"state": "the surface before the step", "is": "a minimum", "energy_eV": 0.0, "lengths_Å": {"H148–Si8": 5.1, "Si146–C7": 4.86, "Si146–H148": 1.48}, "stiff_vibrations_per_cm": [2220, 2234], "bonded_neighbours_Å": {"C7": "Si8 1.80, Si19 1.87, Si23 1.89", "Si8": "C7 1.80, Si24 2.34, Si20 2.35", "Si146": "H149 1.48, H148 1.48, Cl147 2.08, Si11 2.33", "H148": "Si146 1.48"}, "loewdin_charges_e": {"C7": -0.84, "Si8": 0.48, "Si146": 0.65, "H148": -0.06, "mean of all atoms": 0.04}, "gap_eV": {"r²SCAN+rVV10": 0.69, "HSE06-D3(BJ)": 1.06}, "band_edges_from_the_vacuum_eV": {"r²SCAN+rVV10": {"highest_filled": -5.34, "lowest_empty": -4.65}, "HSE06-D3(BJ)": {"highest_filled": -5.51, "lowest_empty": -4.45}}, "dipole_e_Å": -0.29}, {"state": "the path's start", "is": "a minimum", "energy_eV": 0.04, "lengths_Å": {"H148–Si8": 5.13, "Si146–C7": 4.91, "Si146–H148": 1.48}}, {"state": "the saddle", "is": "a saddle", "energy_eV": 1.53, "lengths_Å": {"H148–Si8": 1.64, "Si146–C7": 3.12, "Si146–H148": 1.85}, "angles_deg": {"Si146–H148–Si8": 122, "H148–Si146–C7": 58}, "imaginary_wavenumber_per_cm": 396, "stiff_vibrations_per_cm": [1461, 2208], "bonded_neighbours_Å": {"C7": "Si19 1.83, Si23 1.84, Si8 1.86", "Si8": "H148 1.64, C7 1.86, Si24 2.38, Si20 2.44", "Si146": "H149 1.48, H148 1.85, Cl147 2.05, Si11 2.38", "H148": "Si8 1.64, Si146 1.85"}, "loewdin_charges_e": {"C7": -0.89, "Si8": 0.52, "Si146": 0.69, "H148": -0.09, "mean of all atoms": 0.04}, "moments_muB": {"cell": 0.0, "Si3": 0.11}, "gap_eV": {"r²SCAN+rVV10": 0.4, "HSE06-D3(BJ)": 0.63}, "dipole_e_Å": -0.17}, {"state": "the path's end", "is": "a minimum", "energy_eV": -0.4, "lengths_Å": {"H148–Si8": 1.49, "Si146–C7": 1.92, "Si146–H148": 3.01}, "stiff_vibrations_per_cm": [2173, 2196], "bonded_neighbours_Å": {"C7": "Si146 1.92, Si23 1.97, Si8 1.98, Si19 2.01", "Si8": "H148 1.49, C7 1.98, Si24 2.36, Si20 2.37", "Si146": "H149 1.48, C7 1.92, Cl147 2.06, Si11 2.46", "H148": "Si8 1.49"}, "loewdin_charges_e": {"C7": -0.87, "Si8": 0.44, "Si146": 0.8, "H148": -0.06, "mean of all atoms": 0.04}, "gap_eV": {"r²SCAN+rVV10": 0.6, "HSE06-D3(BJ)": 0.96}, "dipole_e_Å": -0.33}]}, "structures": {"about": "Positions in Å of the reacting groups and the atoms that hold them, with the vacuum along +z. The slab is periodic in its plane, so two bonded atoms may be printed a cell apart. The minima and saddles are r²SCAN+rVV10's.", "the path's start": "C7 8.52 3.83 14.31; Si8 10.31 3.85 14.39; Si11 8.38 7.55 14.97; Si19 7.89 2.12 13.78; Si20 11.39 1.89 13.71; Si23 7.87 5.52 13.75; Si24 11.39 5.81 13.74; Si146 7.53 7.73 17.13; Cl147 5.46 7.81 16.97; H148 7.86 6.57 17.99; H149 7.95 8.99 17.79", "the saddle": "C7 8.43 3.88 14.24; Si8 10.23 3.98 14.69; Si11 8.52 7.33 14.97; Si19 7.82 2.22 13.76; Si20 11.41 2.00 13.88; Si23 7.87 5.51 13.58; Si24 11.38 5.76 13.61; Si146 8.79 5.74 16.72; Cl147 7.16 4.65 17.32; H148 10.09 4.51 16.23; H149 9.56 5.99 17.97", "the path's end": "C7 8.47 4.06 14.62; Si8 10.44 3.93 14.77; Si11 8.44 7.30 14.97; Si19 7.90 2.27 13.90; Si20 11.38 2.01 13.75; Si23 7.97 5.56 13.44; Si24 11.42 5.75 13.64; Si146 8.01 5.17 16.12; Cl147 6.02 4.99 16.61; H148 10.76 3.94 16.23; H149 8.77 4.90 17.37"}, "notes_on_the_results": {"doubts": ["The program warned of the lowest product in HSE06-D3(BJ) (dispersion reference change).", "Another proposed path, which might be lower, came to nothing in DFT. A fragment took another site first."]}, "run_times": ["relaxations with the learned potential PET-MAD and D3(BJ) (149 atoms): 77 s on 8 vCPUs (AMD EPYC).", "r²SCAN+rVV10 relaxation in our DFT code, with the learned potential PET-MAD choosing the steps, 18 runs (149 atoms): 61 to 668 s each on 16 vCPUs (AMD EPYC, Intel Xeon).", "r²SCAN+rVV10 single point in our DFT code, with a search for lower electronic states, 21 runs (149 atoms): 129 to 1,626 s each on 16 vCPUs (AMD EPYC, AMD EPYC 9755, Intel Xeon).", "search for the step's paths with the learned potential PET-MAD and D3(BJ) (149 atoms): 3,493 s on 16 vCPUs (AMD EPYC).", "r²SCAN+rVV10 search for saddles and their ends in our DFT code, with the learned potential PET-MAD choosing the steps (149 atoms): 1,860 s on 16 vCPUs (AMD EPYC).", "rev-vdW-DF2 single point in our DFT code, with a search for lower electronic states, 2 runs (149 atoms): 205 to 275 s each on 16 vCPUs (Intel Xeon).", "RPBE single point in our DFT code, with a search for lower electronic states, 2 runs (149 atoms): 97 to 186 s each on 16 vCPUs (Intel Xeon).", "HSE06-D3(BJ) single point in our DFT code, with a search for lower electronic states, 2 runs (149 atoms): 23 to 25 s each on one H100.", "rev-vdW-DF2 single points on 2 structures in our DFT code, with a search for lower electronic states (149 atoms): 215 s on 16 vCPUs (AMD EPYC).", "RPBE single points on 2 structures in our DFT code, with a search for lower electronic states (149 atoms): 259 s on 16 vCPUs (Intel Xeon).", "HSE06-D3(BJ) single points on 2 structures in our DFT code, with a search for lower electronic states (149 atoms): 114 s on one H100.", "r²SCAN+rVV10 force constants by finite differences in our DFT code, 3 runs (149 atoms): 823 to 3,042 s each on 16 vCPUs (AMD EPYC, Intel Xeon).", "search for the lowest product with the learned potential PET-MAD and D3(BJ) (149 atoms): 539 s on 16 vCPUs (AMD EPYC)."]}